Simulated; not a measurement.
{"formula": "MgCdSn2As4", "space_group": "I-4", "property": "dielectric response", "method": {"name": "r²SCAN perturbation theory for the field, and r²SCAN+rVV10 finite displacements for the vibrations, at 0 K", "program": "dft", "known_error": "In our tests against measurements, in r²SCAN, electronic permittivities of main-group and closed-shell compounds were typically 4% too high (65 crystals), and static ones under 20 were 4% off (85, mostly measured at room temperature)."}, "notes": ["In our tests on crystals that have gaps under 1.5 eV and no Pb or Bi, the electronic permittivity was up to 40% off.", "The indices and the reflectance, at normal incidence, hold well below the gap and above the vibrations, and the polarisability is by Clausius and Mossotti's relation. A single permittivity is a mean over directions, and the single index and the reflectance follow from the mean electronic permittivity. The principal indices are listed lowest first, and the birefringence is their spread.", "Tensors have x along a and y in the plane of a and b, and a Born tensor is that of the atom at its site's listed position, with a row for each direction of the field. An element's sites are numbered in the structure's order.", "The listed frequencies are harmonic, at Γ and transverse, with each degenerate set given once. Stability away from Γ wasn't calculated.", "The static permittivity is for a cell that keeps its shape, so it leaves out any part from a piezoelectric strain.", "The values leave out spin–orbit coupling."], "caution": "Some of these results are doubtful; see the notes after them.", "values": {"static_permittivity": 13.9, "electronic_permittivity": 11.5, "ionic_permittivity": 2.45, "refractive_index": 3.39, "principal_refractive_indices": [3.359, 3.359, 3.448], "birefringence": 0.089, "reflectance_below_the_gap": 0.296, "electronic_polarisability_Å3_per_formula_unit": 41.0, "static_permittivity_tensor": [[13.8, 0, 0], [0, 13.8, 0], [0, 0, 14.3]], "electronic_permittivity_tensor": [[11.3, 0, 0], [0, 11.3, 0], [0, 0, 11.9]], "born_charges_e": [{"site": "Mg", "mean": 1.84, "tensor": [[1.96, -0.27, 0], [0.27, 1.96, 0], [0, 0, 1.58]]}, {"site": "Cd", "mean": 2.16, "tensor": [[2.27, 0.25, 0], [-0.25, 2.27, 0], [0, 0, 1.94]]}, {"site": "Sn1", "mean": 2.49, "tensor": [[2.33, 0.37, 0], [-0.37, 2.33, 0], [0, 0, 2.8]]}, {"site": "Sn2", "mean": 2.49, "tensor": [[2.47, -0.75, 0], [0.75, 2.47, 0], [0, 0, 2.52]]}, {"site": "As", "mean": -2.24, "tensor": [[-2.36, 0.14, -0.03], [-0.06, -2.15, 0.12], [0.1, -0.02, -2.21]]}], "infrared_active_frequencies_cm-1": [52, 62, 83, 91, 162, 177, 214, 216, 226, 230, 286, 293], "permittivity_that_each_adds": [0.08, 0.0, 0.05, 0.08, 0.21, 0.19, 0.43, 0.2, 0.37, 0.17, 0.52, 0.16], "other_optical_frequencies_cm-1": [174, 182, 194], "highest_polar_longitudinal_frequency_cm-1": 299}, "structure": {"cell": {"a": 6.094, "c": 11.909}, "sites": [["Mg", "2a", 0, 0, 0], ["Cd", "2c", 0, 0.5, 0.25], ["Sn", "2b", 0, 0, 0.5], ["Sn", "2d", 0, 0.5, 0.75], ["As", "8g", 0.2469, 0.2521, 0.8765]], "relaxed_in": "r²SCAN+rVV10", "starting_structure": "a calculated one from the Open Quantum Materials Database"}, "ground_state": {"method": "r²SCAN+rVV10", "program": "dft", "energy_above_hull_meV_per_atom": 0, "magnetic_order": "none"}, "notes_on_the_results": {"notes": ["The least direct gap is only 0.55 eV in r²SCAN, whose gaps are usually too narrow, so the electronic permittivity and the figures that follow from it may be too large. In our tests r²SCAN's ε∞ was 7% above measurement in GaAs, but 29% in Cu₂O, whose band edge has d states.", "Of the 2.45 that the ions add to the mean permittivity, 0.52 comes from the vibration at 286 cm⁻¹ (kinetic energy 75% Mg and 24% As), 0.43 from that at 214 cm⁻¹ (54% As and 38% Sn) and 0.37 from that at 226 cm⁻¹ (64% As and 36% Sn). The lowest vibration that adds 0.1 or more is at 162 cm⁻¹ (35% Cd, 34% As and 23% Sn), and adds 0.21. The polar vibrations' mean frequency, weighted by what each adds and taken over inverse squares, is 195 cm⁻¹. That leaves out those under 83 cm⁻¹, which together add only 0.09.", "The lowest optical vibration's kinetic energy is 40% As, 33% Cd and 22% Sn, and the highest one's 73% Mg and 27% As.", "The remaining notes are on the crystal's structure and ground state.", "At its size, the gap in r²SCAN+rVV10 is typically 20 to 40% too narrow, by our tests, and can be under half the real one."]}, "run_times": {"this_property": ["r²SCAN+rVV10 finite-difference Γ-point phonons with their ground state (8 atoms, 200 k-points): 1.8 min on 16 vCPUs (AMD EPYC).", "r²SCAN DFPT permittivity and Born charges with their ground state (8 atoms, 200 k-points, further k-points of its own for the field's response): 1.8 min on 16 vCPUs (AMD EPYC).", "Together these used 57 vCPU-minutes."]}}